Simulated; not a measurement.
{"formula": "LiNbO3", "space_group": "R3c", "property": "point defect", "of": {"defect": "Ga on Li's site"}, "method": {"name": "HSE06 supercell at one k-point, with the atoms relaxed from where r²SCAN left them after a search in PBEsol, and corrected for its size, with r²SCAN's changes of energy in a larger supercell of 190 atoms", "program": "VASP 6.6.1, with our DFT code for the band gap and the permittivities, and pydefect 0.10.1 for the correction", "known_error": "This sort of defect wasn't checked systematically, but donors' levels deeper than 0.1 eV were 0.3 eV from measured ones on average, and anion vacancies' 0.5 eV; those tests had no larger supercell and no relaxation in the hybrid. This method failed a later check on impurities of many sorts, though it would have passed without the cases in Ge. It missed 11 of 52 measured levels, and we allowed at most a fifth. With each missed one put at a band edge, it was off by 17% of the gap on average, and a guess of mid-gap by 24%. That leaves out 54 more, which it hadn't settled or hadn't been run for. Of the 33 in hosts other than Ge it missed 2, and was off by 9%, against that guess's 24%."}, "notes": ["Charges from +2 to 0 were calculated, in a supercell of 80 atoms whose images lie 10.3 Å apart. There, at one mean-value k-point, away from Γ, VASP relaxed twelve defect structures with PBEsol, and then, with r²SCAN, the best at each charge that the defect held. A relaxation stops, often at its first step in the second functional, once it is predicted to gain under 4 meV more in the first or 8 meV in the second, and that gain is counted. One that runs out of steps may have up to 50 meV left. The size correction (after Kumagai and Oba) uses a static permittivity of 24 to 39 by axis.", "Only the nearest neighbours are listed, so longer bonds may be left out.", "In such a compound of Nb, HSE06's gap may be too wide as well as too narrow, and the levels' depths err with it.", "The remaining notes are on the crystal's structure and ground state.", "In a wide-gap oxide of Ti, V, Nb, Ta, Mo or W, the gap in r²SCAN is typically 0 to 15% below the measured edge of absorption, by our tests."], "caution": "Some of these results are doubtful; see the notes after them.", "values": {"host_band_gap_eV": 5.12, "stable_charges": [2, 1, 0], "further_charges_may_be_stable": true, "transition_levels": [{"charges": "+2/+1", "above_valence_band_eV": 4.25, "below_conduction_band_eV": 0.87}, {"charges": "+1/0", "above_valence_band_eV": null, "below_conduction_band_eV": null}], "capture_of_a_carrier": {"charge_before": 1, "captures": "hole", "zero_phonon_line_eV": 4.25, "relaxation_energy_eV": 0.67, "mean_phonon_energy_meV": 89, "huang_rhys_factor": 7.5, "classical_barrier_to_nonradiative_capture_eV": 4.82, "emission_peak_if_radiative_eV": 3.58, "emission_width_at_300_K_eV": 0.59}}, "structure": {"cell": {"a": 5.137, "c": 13.885}, "sites": [["Li", "6a", 0, 0, 0], ["Nb", "6a", 0, 0, 0.2178], ["O", "18b", 0.0448, 0.3436, 0.2808]], "relaxed_in": "r²SCAN", "starting_structure": "a measured one from the Crystallography Open Database"}, "ground_state": {"method": "r²SCAN", "program": "our DFT code", "energy_above_hull_meV_per_atom": 0, "magnetic_order": "none"}, "notes_on_the_results": {"notes": ["VASP then relaxed the perfect cell and three of the defect's structures in HSE06, on the same lattice. The perfect cell's atoms moved by up to 0.03 Å, which gained 0.18 eV, and the defect's structures were given the same moves beforehand. The valence-band top is the perfect cell's highest level, moved by r²SCAN's step from its k-point to the true top. The gap of 5.12 eV is HSE06's by our DFT code on r²SCAN's structure, plus the 0.09 eV by which relaxing widened it at the cell's k-point.", "With r²SCAN, VASP also relaxed the states that are stable or nearly so in a larger supercell, of 190 atoms whose images lie 13.7 Å apart, and corrected them likewise. That changed their energies by −0.03 eV at +2 and −0.04 eV at +1. HSE06 wasn't run in that cell, and its energies at those charges are given the same changes.", "As the Fermi level rises through the gap, the defect's charge goes from +2 to +1, then 0. (+2/+1) lies 4.25 eV above the valence-band top and 0.87 eV below the conduction-band bottom. (+1/0) isn't settled: at a charge of 0, a further electron may well be held like the one before it, but this method can't show by how much. It isn't known whether the defect can turn negative.", "Counting from the valence-band top, the study from r²SCAN's energies, in HSE06's gap of 5.03 eV on r²SCAN's structure, has (+2/+1) at 4.43 eV; (+1/0) not settled. That study's energy at a charge of +1 isn't plain r²SCAN's, whose self-interaction tends to spread a carrier. The trapped electron's energy is taken from its orbital, as calculated in the same structure without that carrier.", "At a charge of +2, it has 6 O at 1.94 to 2.07 Å, where Li had 6 O at 2.07 to 2.25 Å. At a charge of +1, with one unpaired electron and 64% of the atoms' spin on one Nb, it has 6 O at 1.94 to 2.11 Å, where Li had 6 O at 2.07 to 2.25 Å.", "The defect's own relaxation in HSE06 gained 0.03 eV at +2 and 0.11 eV at +1. With self-interaction taken out, the study in r²SCAN traps an electron 0.60 eV from the conduction-band bottom, at a charge of +1. Methods can differ by half an eV or more on such a carrier, even on one structure.", "At a charge of +1 the defect can capture a hole from the valence-band top, which frees 4.25 eV. The atoms then move, by 1.5 amu^½ Å in mass-weighted distance, and give 0.67 eV to phonons, so the emission peaks at 3.58 eV. Of that relaxation, 0.21 eV is the correction for the cell's size, mostly for the ions' polarisation beyond it. The motion and its forces are only those within the cell. By the forces that set off that motion, the phonons' mean energy is 89 meV, and so the Huang–Rhys factor is 7.5. That makes the band 0.57 eV wide at half its height in the cold, and 0.59 eV at 300 K. The two states' parabolas cross 4.8 eV up, which is the classical barrier to capture without light. Any error in HSE06's gap passes into these energies. Stiff modes rule the phonons' mean energy, so the Huang–Rhys factor is a lower bound. In our one test, HSE06 put the emission of C in GaN 0.6 eV too low.", "The functionals r²SCAN, HSE06 and DD-RSH-CAM agree that this defect can turn positive (a donor level), and that it is stable at a charge of +2, +1 and 0. A level counts here however deep it is, and needn't dope the crystal. Further charges may be stable in each. The one level that can be compared is (+2/+1): r²SCAN, HSE06 and DD-RSH-CAM put it 88%, 83% and 78% of the way up their gaps, and differ by 10% of the gap. Levels that aren't settled in r²SCAN, HSE06 or DD-RSH-CAM are left out of this comparison, and the functionals may differ more on those. These results aren't independent: each hybrid starts from r²SCAN's structures and spins and tries no other charge, and r²SCAN takes HSE06's band edges.", "Across a series of dopants on Li's site in this crystal, r²SCAN, HSE06 and DD-RSH-CAM mostly agree on the trend of the levels that all three give as values. Among 10 dopants, 13 pairs of those levels have the same charges and lie at least 5% of the gap apart in some functional, and all three put 11 of these pairs in the same order. That leaves out any level that one of them doesn't settle, on which they may agree less. On whether a dopant can turn positive, negative, both or neither anywhere in the gap, they agree for 7 of the 7 whose stable charges all three give."]}, "run_times": {"this_property": ["Our DFT code, r²SCAN single point (10 atoms, 108 k-points): 6 s on 4 vCPUs (AMD EPYC).", "Our DFT code, HSE06 single point with band energies (10 atoms, 4×4×4 k-mesh, bands at 5 k-points): 23 s on 16 vCPUs (AMD EPYC).", "Our DFT code, r²SCAN single point with band energies (10 atoms, 6×6×6 k-mesh, bands at 4 k-points): 8 s on 4 vCPUs (AMD EPYC).", "Our DFT code, r²SCAN DFPT Γ-point phonons, permittivity and Born charges with their ground state (10 atoms, 108 k-points, further k-points of its own for the field's response): 26 s on 4 vCPUs (AMD EPYC 9R45).", "pydefect, finite-size charge corrections, 23 runs: 2 to 4 s each on 4 vCPUs, summing to 55 s.", "Its runs, timed or not, include those on the perfect crystal, and the semilocal search for the defect's structures."]}}